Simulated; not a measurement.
{"formula": "ThRuAsN", "space_group": "P4/nmm", "property": "relaxed structure and formation energy", "method": {"name": "r²SCAN", "program": "our DFT code", "known_error": "On compounds other than oxides and halides in our tests, it missed measured formation enthalpies by 0.06 eV per atom and volumes by 1.6% on average. Its competing phases and elements may have used any of our builds. Put on one zero, their energies agreed within 0.13 meV per atom in nine of ten, but about one magnetic run in fifty ended in another state."}, "notes": ["A learned potential took the relaxation's first steps, and DFT finished it. No distortion of lower symmetry was looked for, except any that an order of spins or orbitals brings, so the crystal may be unstable against one.", "The values with spin–orbit coupling rest on a further run, with no atom moved. All the others leave it out. In our tests on ThN and ThTe, the coupling raised the formation energy by 0.01 eV per atom in our DFT code, but by 0.06 and 0.03 in VASP.", "The hull is built from a list of measured and predicted phases of these elements, in the same method. Most of those were relaxed by a learned potential and then loosely by DFT, which in a few left the potential's cell as it was.", "In our tests the cohesive energies of 22 transition metals missed by 0.4 eV per atom on average, and a compound carries its elements' errors in proportion.", "In our tests the cohesive energies of Th to Cm missed by up to 1 eV per atom.", "The states at the Fermi level are averaged over about 0.1 eV.", "The formation energy is relative to fcc Th, hcp Ru, black As (not its usual form) and N₂ molecules.", "Our list of phases has no other structure of this formula, so none was compared.", "Thorium has no stable isotope, so this crystal is radioactive."], "structure": {"origin_choice": 2, "cell": {"a": 4.117, "c": 8.487}, "sites": [["Th", "2c", 0.25, 0.25, 0.3663], ["Ru", "2a", 0.75, 0.25, 0], ["As", "2c", 0.25, 0.25, 0.8494], ["N", "2b", 0.75, 0.25, 0.5]], "relaxed_in": "r²SCAN", "before_relaxation": {"source": "a calculated one from the Alexandria database", "space_group": "P4/nmm", "origin_choice": 2, "cell": {"a": 4.143, "c": 8.435}, "sites": [["Th", "2c", 0.25, 0.25, 0.366], ["Ru", "2a", 0.75, 0.25, 0], ["As", "2c", 0.25, 0.25, 0.8457], ["N", "2b", 0.75, 0.25, 0.5]]}}, "values": {"formation_energy_eV_per_atom": -1.344, "energy_above_hull_meV_per_atom": 0, "cohesive_energy_eV_per_atom": 6.32, "band_gap_eV": 0.0, "states_at_fermi_level_per_eV_per_atom": 0.25, "unenhanced_sommerfeld_coefficient_mJ_per_K2_per_mol_of_atoms": 0.58, "density_g_per_cm3": 9.74, "volume_Å3_per_atom": 17.98, "magnetic_order": "none", "formation_energy_with_spin_orbit_eV_per_atom": -1.342, "band_gap_with_spin_orbit_eV": 0.0, "states_at_fermi_level_with_spin_orbit_per_eV_per_atom": 0.24, "dimensions_of_bonding": 3, "is_polar": false, "nearest_neighbours_Å": {"Th–N": 2.35, "Ru–As": 2.42}, "neighbours": {"Th": "4 N at 2.35 Å, 4 As at 3.44 Å and 4 Th at 3.69 Å [1 more As at 4.10 Å]", "Ru": "4 As at 2.42 Å and 4 Ru at 2.91 Å [RuAs₄ tetrahedron, angles 106 to 116°]", "As": "4 Ru at 2.42 Å and 4 Th at 3.44 Å", "N": "4 Th at 2.35 Å"}, "shortest_distances_of_other_pairs_Å": {"Th–Ru": 3.73}, "lowest_mixture_of_other_formulas": [{"formula": "Th2AsN2", "space_group": "C2/m", "share_of_atoms": 0.625, "formation_energy_eV_per_atom": -1.751, "structure_is_from": "our own calculations"}, {"formula": "RuAs2", "space_group": "Pnnm", "share_of_atoms": 0.188, "formation_energy_eV_per_atom": -0.451, "structure_is_from": "the Materials Project"}, {"formula": "Ru", "share_of_atoms": 0.188}], "energy_above_that_mixture_meV_per_atom": -165}, "notes_on_the_results": {"notes": ["Through its 4 As and 4 N, Th shares faces with 4 Th, edges with 4 Th and 4 Ru, and corners with 4 Th and 8 Ru. Through its 4 As, Ru shares edges with 4 Th and 4 Ru, and corners with 8 Th and 4 Ru (Ru–As–Ru 116°).", "The relaxed crystal is itself among the listed phases, one from Alexandria.", "No lower state came from starting with parallel spins.", "Its electrons could fill whole bands, but these overlap the next by at least 0.86 eV."]}, "run_times": {"relaxation_and_ground_state": ["The learned potential PET-MAD, first guess at the structure, which DFT may not use (8 atoms): 8 s on 4 vCPUs (AMD EPYC).", "Our DFT code, r²SCAN single point, 5 runs (8 atoms): from 9 s (216 k-points, light settings) to 19 s (576 k-points) on 4 vCPUs (Intel Xeon), summing to 71 s.", "Our DFT code, r²SCAN relaxation (8 atoms, 294 k-points, 6 steps): 26 s on 4 vCPUs (Intel Xeon).", "Our DFT code, r²SCAN single point with band energies (8 atoms, 294 k-points, bands at 160 k-points): 32 s on 4 vCPUs (Intel Xeon).", "Our DFT code, r²SCAN single point with density of states (8 atoms, 128 k-points, 1,024-point k-mesh for the density of states): 19 s on 4 vCPUs (Intel Xeon).", "Our DFT code, r²SCAN+SOC single point with density of states (8 atoms, 128 k-points, 1,024-point k-mesh for the density of states): 18 s on 16 vCPUs (Intel Xeon).", "Together these used 15 vCPU-minutes."]}}